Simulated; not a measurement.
{"formula": "Zr2CoSi2", "space_group": "C2/m", "property": "vacancy", "of": {"defect": "Zr vacancy", "site": ["Zr", "4i", 0.001, 0, 0.1744], "charge": 0}, "method": {"name": "r²SCAN supercell, relaxed in a fixed cell", "program": "dft", "known_error": "In 25 pure metals the vacancy's energy was 0.3 eV from the measured one on average and up to 1.1 eV off; no alloy or metallic compound was checked, and of magnetic compounds only two oxides, whose O vacancies were 0.3 and 0.9 eV too high."}, "notes": ["It is in an antiferromagnetic supercell of 60 atoms that repeats every 9.5 Å.", "In the compound the chemical potential of Zr is at most its element's, and wherever it is lower, the vacancy costs less by as much.", "An element's sites are numbered in the order in which the structure lists them.", "The remaining notes are on the crystal's structure and ground state.", "r²SCAN can give a metal moments that are too large, or that the real one lacks, and can choose the wrong order."], "structure": {"cell": {"a": 9.845, "b": 3.911, "c": 9.452, "beta": 118.49}, "sites": [["Zr", "4i", 0.001, 0, 0.1744], ["Zr", "4i", 0.187, 0, 0.6007], ["Co", "4i", 0.2755, 0, 0.127], ["Si", "4i", 0.3548, 0, 0.9303], ["Si", "4i", 0.4876, 0, 0.6232]], "relaxed_in": "r²SCAN", "starting_structure": "a calculated one from the Materials Project"}, "values": {"formation_energy_with_its_atom_put_in_its_element_eV": 4.06, "the_same_with_no_atom_moved_eV": 4.28, "element_as": "ω-Zr (space group P6/mmm, lower in r²SCAN than its usual form)", "change_of_net_moment_muB": 0.3}, "ground_state": {"method": "r²SCAN", "program": "dft", "energy_above_hull_meV_per_atom": 0, "magnetic_order": "antiferromagnetic"}, "notes_on_the_results": {"notes": ["Of the sites that DFT relaxed, the cheapest is Zr1.", "Relaxing moves the nearest atoms: 7 Si by 0.03 to 0.13 Å inwards; 4 Co by 0.04 Å outwards on average.", "A learned potential (PET-OMat) gave DFT its first guesses, and found no other low minimum by pushing the atoms around this vacancy. Also relaxed: Zr2, 0.17 eV higher (its largest move is Si's 0.10 Å). That comparison is only on the relaxation's coarser k-points."]}, "run_times": {"this_property": ["The learned potential PET-OMat, relaxations of a supercell with a vacancy (59 atoms, 2 defect positions): 30 s on 16 vCPUs (AMD EPYC).", "r²SCAN relaxation in a fixed cell, 3 runs (20 k-points, spin-polarised): from 77 s (59 atoms, 4 steps) to 1.8 min (59 atoms, 5 steps) on 16 vCPUs (AMD EPYC), summing to 4.7 min.", "r²SCAN single point, 5 runs (spin-polarised): from 11 s (20 atoms, 60 k-points) to 6.3 min (59 atoms, 144 k-points) on 16 vCPUs (AMD EPYC), summing to 9.7 min.", "Together these used 4.0 vCPU-hours.", "Its runs, timed or not, include those on the perfect crystal, but not any shared ones behind its element's energy."]}}